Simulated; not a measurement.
{"formula": "Yb2CdSb2", "space_group": "Cmc2_1", "property": "plasma frequency and Fermi velocity", "method": {"name": "r²SCAN+rVV10", "program": "The DFT code and BoltzTraP2 26.3.1", "known_error": "In our tests on 28 metals, its plasma frequencies missed the measured ones by 13% in the median and were mostly too high, most of all in the magnets Fe and FeSn, at 1.7 and 2.6 times the measured."}, "notes": ["BoltzTraP2 interpolated the bands from 914 irreducible k-points. The sums over the Fermi surface are at 300 K, without spin–orbit coupling. The plasma frequency is Drude's, unscreened. All electrons are taken to have one mean free path λ, which isn't calculated. Correlations that make electrons heavier are left out.", "r²SCAN+rVV10 puts ytterbium's filled 4f states too high, so the real crystal may be a semiconductor, with no Fermi surface.", "The remaining notes are on the crystal's structure and ground state.", "r²SCAN binds trivalent Yb too weakly, by about 0.6 eV for each Yb atom beyond its usual error, and divalent YbCl₂ by 0.4, in our tests against measurement."], "caution": "Some of these results are doubtful; see the notes after them.", "values": {"plasma_frequency_eV": 1.08, "rms_fermi_velocity_1e5_m_per_s": 2.46, "resistivity_times_mean_free_path_1e-16_ohm_m2": 125, "lowest_plasma_frequency_eV": 0.76, "highest_plasma_frequency_eV": 1.52, "resistivity_times_mean_free_path_along_best_axis_1e-16_ohm_m2": 80.1, "resistivity_times_mean_free_path_along_worst_axis_1e-16_ohm_m2": 195}, "structure": {"cell": {"a": 4.615, "b": 17.19, "c": 6.99}, "sites": [["Yb", "4a", 0, 0.019, 0], ["Yb", "4a", 0, 0.1954, 0.3054], ["Cd", "4a", 0, 0.3988, 0.179], ["Sb", "4a", 0, 0.1812, 0.8014], ["Sb", "4a", 0, 0.4313, 0.7736]], "relaxed_in": "r²SCAN+rVV10", "starting_structure": "a calculated one from the Materials Project"}, "ground_state": {"method": "r²SCAN+rVV10", "program": "dft", "energy_above_hull_meV_per_atom": 16, "magnetic_order": "none"}, "notes_on_the_results": {"notes": ["The plasma frequency is 1.52 eV along a, 0.80 along b and 0.76 along c, with a root mean square of 1.08. On their own k-mesh, these sums have 0.21 states per eV and atom at the Fermi level.", "The resistivity times λ is 80.1 × 10⁻¹⁶ Ω m² along a, 158 along b and 195 along c, with a harmonic mean of 125.", "In this method it has few carriers, whose number rests on a slight overlap of the bands, so these figures are only rough.", "The remaining notes are on the crystal's structure and ground state.", "r²SCAN puts ytterbium's filled 4f states too high, which often closes a gap. In that functional the crystal's electrons nearly fill whole bands, so the real one may well be a semiconductor.", "Spin–orbit coupling takes the ground state's density of states at the Fermi level from 0.25 to 3.37 per eV per atom. So large a change may come from a sharp peak, and is then unreliable."]}, "run_times": {"this_property": ["r²SCAN+rVV10 single point with band energies, 7 runs (10 atoms, 162 k-points): from 48 s (bands at 70 k-points) to 3.8 min (bands at 914 k-points) on 16 vCPUs (AMD EPYC), summing to 13 min.", "BoltzTraP2, band interpolation and Boltzmann transport, 4 runs (10 atoms, 30 bands): from 8 s (70 irreducible k-points) to 13 s (914 irreducible k-points) on 4 vCPUs, summing to 39 s.", "Together these used 3.4 vCPU-hours."]}}